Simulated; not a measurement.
{"formula": "C24H30S2Se4", "space_group": "P-1", "property": "Bader charges", "method": {"name": "r²SCAN+rVV10, with Bader's analysis of the density", "program": "our DFT code", "known_error": "In our tests on over 100 crystals, our DFT code's and VASP's mean charges of an element differed by 0.01 e in the median, and by about 0.3 e at most, in perchlorates, where our DFT code's match a calculation with all the electrons."}, "notes": ["Sites are numbered by element in the order of the structure's list, and are given only where an element's atoms differ by 0.05 e or more.", "A Bader charge is not an oxidation state: in a salt it's usually smaller, and in an alloy it also counts how the atoms share the space.", "Our own script averages the atoms' charges, and gives any maximum of the density on a bond between two like atoms of a non-metal or metalloid to those atoms."], "caution": "The crystal's structure or ground state is in some doubt; see the notes after the results.", "structure": {"cell": {"a": 8.002, "b": 8.756, "c": 9.428, "alpha": 71.18, "beta": 71.12, "gamma": 86.2}, "sites": [["C", "2i", 0.0073, 0.4082, 0.2062], ["C", "2i", 0.0543, 0.2901, 0.4706], ["C", "2i", 0.0509, 0.4991, 0.05], ["C", "2i", 0.0963, 0.3969, 0.3181], ["C", "2i", 0.138, 0.2054, 0.7238], ["C", "2i", 0.163, 0.3081, 0.5565], ["C", "2i", 0.2256, 0.1274, 0.9694], ["C", "2i", 0.2696, 0.2367, 0.7983], ["C", "2i", 0.2899, 0.4296, 0.4673], ["C", "2i", 0.2971, 0.0431, 0.226], ["C", "2i", 0.3479, 0.1533, 0.0548], ["C", "2i", 0.4156, 0.0714, 0.3138], ["H", "2i", 0.0037, 0.2206, 0.7967], ["H", "2i", 0.0525, 0.801, 0.4798], ["H", "2i", 0.0891, 0.1465, 0.0346], ["H", "2i", 0.1403, 0.078, 0.7293], ["H", "2i", 0.1595, 0.0632, 0.2869], ["H", "2i", 0.2272, 0.0006, 0.973], ["H", "2i", 0.2681, 0.3634, 0.7941], ["H", "2i", 0.3008, 0.9166, 0.2286], ["H", "2i", 0.3457, 0.2797, 0.0521], ["H", "2i", 0.3749, 0.9953, 0.4375], ["H", "2i", 0.3871, 0.4738, 0.5027], ["H", "2i", 0.4044, 0.2169, 0.73], ["H", "2i", 0.4115, 0.1968, 0.3129], ["H", "2i", 0.4849, 0.1336, -0.0084], ["H", "2i", 0.4474, 0.9547, 0.7411], ["Se", "2i", 0.2077, 0.7216, 0.7055], ["Se", "2i", 0.2599, 0.638, 0.9502], ["S", "2i", 0.2764, 0.5217, 0.2815]], "relaxed_in": "r²SCAN+rVV10", "starting_structure": "a measured one from the Crystallography Open Database"}, "values": {"mean_charges_e": {"C": -0.06, "H": 0.01, "Se": 0.18, "S": 0.22}, "charges_of_unlike_sites_e": {"C1": -0.18, "C2": -0.02, "C3": -0.18, "C4": -0.18, "C5": 0.03, "C6": 0.04, "C7": 0.02, "C8": 0.03, "C9": -0.28, "C10": 0.03, "C11": 0.02, "C12": -0.03, "H1": 0.02, "H2": 0.06, "H3": 0.0, "H4": 0.02, "H5": -0.01, "H6": -0.01, "H7": 0.0, "H8": -0.02, "H9": 0.0, "H10": 0.0, "H11": 0.09, "H12": -0.01, "H13": 0.01, "H14": -0.01, "H15": -0.01}, "mean_basin_volumes_Å3": {"C": 9.3, "H": 6.7, "Se": 29.1, "S": 24.5}}, "ground_state": {"method": "r²SCAN+rVV10", "program": "our DFT code", "energy_above_hull_meV_per_atom": 127, "magnetic_order": "none"}, "notes_on_the_results": {"notes": ["The remaining notes are on the crystal's structure and ground state.", "In our tests on crystals of molecules, so narrow a gap in r²SCAN+rVV10 was typically 25 to 40% narrower than HSE06's, which may itself be too narrow."]}, "run_times": {"this_property": ["Our DFT code, r²SCAN+rVV10 single point with Bader charges (60 atoms, 72 k-points): 51 s on 16 vCPUs (Intel Xeon)."]}}